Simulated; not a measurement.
{"formula": "SrGa4Te7", "space_group": "Pmn2_1", "property": "refractive index and optical absorption", "method": {"name": "r²SCAN+rVV10 by independent particles, moved to HSE06's gap, without excitons, local fields, phonons or spin–orbit coupling", "program": "dft", "known_error": "In our tests on 54 crystals with direct gaps over 1.2 eV, it missed the refractive index measured below the gap by 3% on average, while Abbe numbers were about a quarter too high, and absorption near the edge was often only half the measured."}, "notes": ["If p, d or f levels of Te form a band edge, spin–orbit coupling mixes them, which can brighten a weak or forbidden transition, though not one that parity forbids, and can shrink the spread between polarisations.", "The onsets share the error of HSE06's gap. In our tests on 150 semiconductors to which it gave 1 to 4 eV, HSE06 missed the measured gap by 0.3 eV on average, and was up to about 1 eV too narrow in ionic ones.", "The remaining notes are on the crystal's structure and ground state.", "The gap in r²SCAN+rVV10 is typically 20 to 30% too narrow, by our tests.", "With spin–orbit coupling a gap in r²SCAN+rVV10 is usually too narrow, so it needn't be nearer the real one than the gap without."], "caution": "Some of these results are doubtful; see the notes after them.", "values": {"refractive_index_at_long_wavelengths": 2.87, "electronic_permittivity": 8.26, "refractive_index_at_589_nm": 3.39, "refractive_index_at_589_nm_by_polarisation": {"along a": 3.5, "along b": 3.37, "along c": 3.29}, "birefringence_at_long_wavelengths": 0.138, "birefringence_at_589_nm": 0.205, "abbe_number": null, "onset_of_direct_absorption_at_1_per_μm_eV": 2.0, "onset_above_band_gap_eV": 0.16, "onset_of_direct_absorption_at_10_per_μm_eV": 2.56, "direct_absorption_at_589_nm_per_μm": 1.3, "efficiency_of_an_ideal_solar_cell_0.5_μm_thick_by_direct_absorption_percent": 20.0}, "structure": {"cell": {"a": 16.67, "b": 7.031, "c": 6.813}, "sites": [["Sr", "2a", 0, 0.1027, 0], ["Ga", "4b", 0.1224, 0.6558, 0.2625], ["Ga", "4b", 0.2502, 0.8311, 0.7729], ["Te", "2a", 0, 0.8406, 0.4113], ["Te", "4b", 0.1118, 0.6997, 0.883], ["Te", "4b", 0.1126, 0.3046, 0.3808], ["Te", "4b", 0.2398, 0.1925, 0.882]], "relaxed_in": "r²SCAN+rVV10", "starting_structure": "a guess, made by putting other elements into a known structure and scaling its cell"}, "ground_state": {"method": "r²SCAN+rVV10", "program": "dft", "energy_above_hull_meV_per_atom": 52, "magnetic_order": "none"}, "notes_on_the_results": {"notes": ["Every transition is moved up by 0.40 eV, which makes the least direct gap 1.87 eV, as in HSE06. The band gap in HSE06 is 1.85 eV, and without phonons nothing is absorbed between the two.", "The transition across r²SCAN+rVV10's least direct gap, at Γ, is weak: its Kane energy 2|p|²/m is 0.09 eV, as a mean over polarisations (0.00 along a, 0.28 along b and 0.00 along c). The first transition at that point whose mean Kane energy is 1 eV or more lies 0.39 eV higher.", "Some polarisation reaches 1 per μm at 1.96 eV, and at 2.20 eV all of them do, a spread of 0.24 eV. By axis, it is first reached at 1.96 eV along a, 2.16 eV along b and 2.20 eV along c.", "Up to 9 eV, the mean ε₂, smoothed by 0.1 eV, has a peak of 12 at 4.5 eV.", "Light of 589 nm lies above the direct gap, so the index there is the real part of a complex one, which we haven't tested and which can change fast with the wavelength. The mean index rises by 0.4863 from 656 to 486 nm, for an Abbe number of 4.9, which doesn't count, since the crystal absorbs at or near those wavelengths.", "Sunlight (AM1.5G) offers 18.3 mA/cm² above the band gap of 1.85 eV, of which a film 500 nm thick on a mirror, with no reflection at its front, absorbs 14.1. With only the radiative loss of a perfect absorber with that gap, a film's efficiency would be 20.0%.", "Spin–orbit coupling, which is left out, narrows the least direct gap by 0.22 eV, and may move the onsets by as much. The absorption at 589 nm could then be much stronger.", "The remaining notes are on the crystal's structure and ground state.", "The ground state's band edges weren't searched for again with spin–orbit coupling, so its gap with that may be too wide."]}, "run_times": {"this_property": ["HSE06 single point with band energies (24 atoms, 12 k-points, bands at 9 k-points): 41 s on 32 vCPUs (AMD EPYC).", "r²SCAN+rVV10 single point with independent-particle optics (24 atoms, 24 k-points, 321 bands, k·p interpolation between the k-points): 3.7 min on 4 vCPUs (AMD EPYC).", "r²SCAN+rVV10 single point with independent-particle optics (24 atoms, 24 k-points, 1 k-point for the optics, 50 empty bands): 37 s on 16 vCPUs (AMD EPYC).", "Together these used 47 vCPU-minutes."]}}